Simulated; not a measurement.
{"formula": "ScHfAg2Sn2", "space_group": "P3m1", "property": "optical response and colour of a metal", "method": {"name": "r²SCAN", "program": "dft", "known_error": "In our tests on 21 metals, its reflectance near 633 nm missed the measured one by 4 percentage points in the median, but by 19 to 28 in copper, TiN and AuAl₂, and in an earlier test by 38 in VN."}, "notes": ["The spectrum is that of independent particles, without local fields or spin–orbit coupling. The free electrons' damping isn't calculated, but taken as 0.1 eV. The transitions between bands are smeared by 0.1 eV, and their lifetimes, which would smooth peaks and dips, are left out.", "A reflectance is a flat surface's at normal incidence, and the colour is that of its mirror reflection in daylight. They and ε are means over polarisations. The film is free-standing and has that mean ε, and the sunlight is AM1.5G. The sphere is far smaller than the wavelength, and a value for a range is a mean over photon energy. The dip is the lowest clear local minimum from 390 to 750 nm, and its place is only rough.", "r²SCAN puts the filled d bands of Ag too high, so any transitions from them begin too low, in a true metal by some tenths of an eV.", "The lowest plasmon is taken as the first energy at which ε₁ rises through zero with an ε₂ under 2, or under 5 if that zero is sharp. The strongest peak of energy loss can lie far higher. Over 8 eV ε₁ often grazes zero, so the plasmon can be many eV wide, and another zero could have counted. Its energy hasn't been tested against measurement."], "structure": {"cell": {"a": 4.643, "c": 6.712}, "sites": [["Sc", "1a", 0, 0, 0], ["Hf", "1a", 0, 0, 0.4994], ["Ag", "1b", "1/3", "2/3", 0.1915], ["Ag", "1c", "2/3", "1/3", 0.6844], ["Sn", "1b", "1/3", "2/3", 0.7643], ["Sn", "1c", "2/3", "1/3", 0.2641]], "relaxed_in": "r²SCAN", "starting_structure": "a calculated one from the Open Quantum Materials Database"}, "values": {"unscreened_plasma_energy_of_free_electrons_eV": 2.89, "least_unscreened_plasma_energy_over_polarisations_eV": 2.77, "polarisation_of_plasmon_and_onset": "along c", "lowest_plasmon_eV": 13.29, "interband_onset_eV": null, "reflectance_percent": {"450 nm": 48, "550 nm": 49, "633 nm": 51, "650 nm": 51}, "permittivity_at_633_nm": {"ε1": 5.5, "ε2": 20}, "dip_in_reflectance": {"wavelength_nm": 410, "reflectance_percent": 46}, "interband_ε2": {"0.5 eV": 11, "0.75 eV": 21, "1 eV": 28, "1.25 eV": 29, "1.5 eV": 30, "2 eV": 20, "3 eV": 15, "5 eV": 10}, "colour_CIELAB": {"L*": 76, "a*": 2, "b*": 2, "C*": 3}, "sunlight_absorbed_by_an_opaque_piece_percent": 48, "daylight_through_a_10_nm_film_percent": 24, "width_of_hyperbolic_range_eV": 0.0, "absorption_of_a_small_sphere_in_water_um2_per_um3": {"400 to 700 nm": 13, "700 to 1350 nm": 4.2}, "mean_interband_ε2_from_800_to_2500_nm": 25}, "ground_state": {"method": "r²SCAN", "program": "dft", "energy_above_hull_meV_per_atom": 78, "magnetic_order": "none"}, "notes_on_the_results": {"notes": ["The free electrons' plasma energy is 2.89 eV (2.8 across c and 3.1 along c). The plasmon is given for light polarised along c, where the crystal conducts best. That polarisation's ε₁ first rises through zero at 0.53 eV, but with an ε₂ of 16 that is too damped to count as a plasmon. The lowest zero that is sharp, or has little loss, is the plasmon at 13.29 eV.", "Up to 8 eV, the mean ε₂ of the transitions between bands has local peaks of 33 at 1.4 eV and 5.3 at 6.9 eV. For light polarised along c, the ε₂ of the transitions between bands is already over 1 at 0.3 eV, the lowest energy that is looked at, so no onset is given. A clear window, in which it stays under 1 just above the plasmon, is looked for only where the plasmon lies under 5 eV.", "At 633 nm, by axis, ε is 8.8 + 21i across c and −1.2 + 17i along c. Depending on the polarisation, it reflects 50% across c and 53% along c, a contrast of 3 points.", "The absorption of a small sphere of it in water has no strong, clear peak between 0.5 and 5 eV, but rises to 54 μm² per μm³ by 5 eV. The sphere's plasmon needs ε₁ near −3.5 and a small ε₂.", "From 1.58 eV to 2.01 eV, ε₁ is negative for one polarisation and positive for another, and that is the widest of several such stretches. But to count as hyperbolic it has to be larger in size than ε₂ in both, and no such range is 0.05 eV wide. Within that stretch it comes nearest at 1.80 eV, where ε is 8.7 + 19i across c and −5.7 + 23i along c."]}, "run_times": {"this_property": ["r²SCAN single point with independent-particle optics (6 atoms, 700 k-points, 99 bands, k·p interpolation between the k-points): 79 s on 4 vCPUs (AMD EPYC)."]}}